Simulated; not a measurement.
{"formula": "C22H22O4", "space_group": "P-1", "property": "band gap", "method": {"name": "HSE06, without phonons or spin–orbit coupling, but for the values that name the coupling", "program": "dft", "known_error": ""}, "notes": ["HSE06's band edges were sought on its k-mesh, at points where the ground state's bands lie at or near their edges, and where its own levels pointed to a narrower gap. So a place that symmetry doesn't fix is usually taken from those bands, and is only rough.", "Coordinates of k are in the reciprocal axes of the conventional cell."], "values": {"band_gap_eV": 2.97, "gap_type": "indirect", "valence_top_at": "zone-boundary point k = (0.5, 0, −0.5)", "conduction_bottom_at": "zone-boundary point k = (0, 0.5, −0.5)", "least_direct_gap_eV": 3.17, "least_direct_gap_at": "near k = (0.49, −0.24, 0.46)", "band_gap_with_spin_orbit_eV": 2.97}, "structure": {"cell": {"a": 5.301, "b": 7.18, "c": 11.591, "alpha": 102.64, "beta": 93.18, "gamma": 101.87}, "sites": [["C", "2i", 0.0556, 0.3005, 0.0559], ["C", "2i", 0.0757, 0.4596, 0.2638], ["C", "2i", 0.0854, 0.1332, 0.7388], ["C", "2i", 0.1159, 0.02, 0.4709], ["C", "2i", 0.1306, 0.9714, 0.3527], ["C", "2i", 0.1874, 0.4354, 0.1575], ["C", "2i", 0.1714, 0.6478, 0.728], ["C", "2i", 0.181, 0.2818, 0.9426], ["C", "2i", 0.1896, 0.8091, 0.9365], ["C", "2i", 0.3016, 0.7828, 0.8301], ["C", "2i", 0.293, 0.6185, 0.6136], ["H", "2i", 0.1809, 0.568, 0.341], ["H", "2i", 0.2098, 0.4738, 0.5563], ["H", "2i", 0.2488, 0.4259, 0.9241], ["H", "2i", 0.2928, 0.0954, 0.5281], ["H", "2i", 0.3176, 1.0041, 0.3193], ["H", "2i", 0.2935, 0.9138, 0.015], ["H", "2i", 0.3486, 0.2154, 0.9466], ["H", "2i", 0.3762, 0.5266, 0.1546], ["H", "2i", 0.2623, 0.7275, 0.5643], ["H", "2i", 0.5018, 0.6336, 0.6298], ["H", "2i", 0.4951, 0.8669, 0.8265], ["O", "2i", 0.0042, 0.8361, 0.1539], ["O", "2i", 0.3116, 0.1891, 0.7243]], "relaxed_in": "r²SCAN+rVV10", "starting_structure": "a measured one from the Crystallography Open Database"}, "ground_state": {"method": "r²SCAN+rVV10", "program": "dft", "energy_above_hull_meV_per_atom": 182, "band_gap_eV": 2.22, "magnetic_order": "none"}, "notes_on_the_results": {"notes": ["Spin–orbit coupling doesn't change the gap in r²SCAN on this structure, and so is taken not to change HSE06's.", "The remaining notes are on the crystal's structure and ground state.", "Its volume ends 9% smaller than in the measured structure from which it began. The calculation leaves out thermal and zero-point expansion."]}, "run_times": {"this_property": ["HSE06 single point with band energies (48 atoms, 30 k-points, bands at 7 k-points): 20 s on 32 vCPUs (AMD EPYC).", "r²SCAN single point, 2 runs (48 atoms): 7 s (24 k-points) and 15 s (105 k-points) on 16 vCPUs (AMD EPYC).", "r²SCAN single point with band energies, 3 runs (48 atoms, 24 k-points): from 6 s (bands at 30 k-points) to 15 s (bands at 108 k-points) on 16 vCPUs (AMD EPYC), summing to 28 s.", "r²SCAN+SOC single point with band energies (48 atoms, 24 k-points, with a search for the band edges over many further k-points): 20 s on 16 vCPUs (AMD EPYC).", "Together these used 29 vCPU-minutes.", "Of these, the runs added for a study of the band edges with spin–orbit coupling (methods run: r²SCAN, r²SCAN+SOC) used 19 vCPU-minutes.", "A calculation may also rest on runs that weren't added for it."]}}